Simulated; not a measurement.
{"formula": "KBH4", "space_group": "P4_2/nmc", "property": "relaxed structure and ground state", "method": {"name": "rev-vdW-DF2", "program": "VASP 6.6.1", "in_general": "The crystal is relaxed with density functional theory in VASP, a plane-wave PAW code, using rev-vdW-DF2, a nonlocal van der Waals functional, with spin. DFT starts from a learned potential's guess (PET-MAD or PET-OMat) where that lies near the starting structure, and from the starting structure too where the guess goes far. A few collinear magnetic orders are tried wherever a moment survives, and the relaxation keeps the starting symmetry unless such an order lowers it. All this is at 0 K, for perfectly ordered crystals, without zero-point energy, spin–orbit coupling or a Hubbard U. VASP gives the energies, forces and stresses, and our own optimiser moves the atoms and the cell, with the stress corrected for the finite cutoff.", "caveats": ["At room temperature it is cubic, with its BH₄ ions oriented at random. This is the ordered tetragonal form that it takes when cold."]}, "values": {"volume_Å3_per_atom": 11.79, "density_g_per_cm3": 1.27, "formation_energy_eV_per_atom": -0.415, "band_gap_eV": 5.94, "least_direct_gap_eV": 5.96, "magnetic_order": "none"}, "structure": {"origin_choice": 2, "cell": {"a": 4.656, "c": 6.523}, "sites": [["K", "2a", 0.75, 0.25, 0.75], ["B", "2b", 0.75, 0.25, 0.25], ["H", "8g", 0.25, 0.5338, 0.6411]], "relaxed_in": "rev-vdW-DF2", "starting_structure": "a measured one, of the deuterated compound, from the Crystallography Open Database", "before_relaxation": {"space_group": "P4_2/nmc", "origin_choice": 2, "cell": {"a": 4.684, "c": 6.571}, "sites": [["K", "2a", 0.75, 0.25, 0.75], ["B", "2b", 0.75, 0.25, 0.25], ["H", "8g", 0.25, 0.54, 0.644]]}}, "measured": ["Measured at an unlisted temperature: a = 4.684 Å and c = 6.571 Å (Renaudin et al., Journal of Alloys and Compounds 375, 98, 2004; COD 1533050). That crystal had deuterium in place of hydrogen. The relaxed volume is 1.9% smaller. In the measured cell, the relaxed fractional coordinates put every atom within 0.04 Å of its measured place."], "notes_on_the_results": {"notes": ["Relaxed KBH₄: space group P4_2/nmc, 12 atoms in the primitive cell, 11.79 Å³ per atom, 1.27 g/cm³", "Neighbours: K has 12 H (4 at 2.74 and 8 at 2.77 Å). B has 4 H at 1.23 Å. H has 1 B at 1.23 Å and 3 K (1 at 2.74 and 2 at 2.77 Å).", "Formation energy: −0.415 eV per atom, from bcc K (space group Im-3m), α-rhombohedral B (space group R-3m) and H₂ molecules.", "Magnetism: no moments survive from a start with parallel spins.", "Band gap (rev-vdW-DF2): 5.94 eV, indirect, from Γ to M. The least direct gap is 5.96 eV, at a point near k = (0, 0, 0.18). Here k is in the reciprocal axes of the conventional cell."]}, "run_times": {"this_calculation": ["VASP, rev-vdW-DF2 single point, 2 runs (12 atoms): 35 s (150 k-points) and 48 s (36 k-points, spin-polarised, light settings) on 16 vCPUs (AMD EPYC).", "The learned potential PET-OMat, finite-difference Hessian to precondition DFT's relaxation (12 atoms): 7 s on 4 vCPUs (AMD EPYC).", "VASP, rev-vdW-DF2 relaxation (12 atoms, 36 k-points, 3 steps): 40 s on 16 vCPUs (AMD EPYC).", "VASP, rev-vdW-DF2 single point with band energies (12 atoms, 64 k-points, bands at 94 k-points): 56 s on 16 vCPUs (AMD EPYC).", "Together these used 48 vCPU-minutes."]}}